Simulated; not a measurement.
{"formula": "CsRbPbCl4", "space_group": "I4mm", "property": "band gap", "method": {"name": "HSE06, without phonons or spin–orbit coupling, but for the values that name the coupling", "program": "dft", "known_error": "In our tests on ten halides of Tl or Pb, HSE06 without spin–orbit coupling missed the measured gap by 0.3 eV on average, either way."}, "notes": ["The change that spin–orbit coupling makes to the gap is from HSE06 made self-consistent with it.", "If this is a halide perovskite, its gap with the coupling is far too narrow: in our tests by 0.5 eV with germanium, and in static cubic cells by 1.1 to 2.1 with tin and 1.5 with lead.", "Coordinates of k are in the reciprocal axes of the conventional cell."], "values": {"band_gap_eV": 3.35, "gap_type": "direct", "valence_top_at": "zone-boundary point k = (0.5, 0.5, 0)", "conduction_bottom_at": "zone-boundary point k = (0.5, 0.5, 0)", "least_direct_gap_eV": 3.35, "band_gap_with_spin_orbit_eV": 2.42, "least_direct_gap_with_spin_orbit_eV": 2.42}, "structure": {"cell": {"a": 5.574, "c": 16.872}, "sites": [["Cs", "2a", 0, 0, 0], ["Rb", "2a", 0, 0, 0.2771], ["Pb", "2a", 0, 0, 0.6382], ["Cl", "2a", 0, 0, 0.4667], ["Cl", "2a", 0, 0, 0.8042], ["Cl", "4b", 0, 0.5, 0.1462]], "relaxed_in": "r²SCAN+rVV10", "starting_structure": "a calculated one from the Alexandria database"}, "ground_state": {"method": "r²SCAN+rVV10", "program": "dft", "energy_above_hull_meV_per_atom": 57, "band_gap_eV": 2.94, "band_gap_with_spin_orbit_eV": 2.03, "magnetic_order": "none"}, "run_times": {"this_property": ["HSE06 single point with band energies, 2 runs (7 atoms): 11 s (32 k-points, bands at 1 k-point) and 17 s (3×3×3 k-mesh, bands at 2 k-points) on 16 vCPUs (Intel Xeon).", "HSE06+SOC single point with band energies (7 atoms, 3×3×3 k-mesh, bands at 2 k-points): 1.8 min on 16 vCPUs (Intel Xeon).", "Together these used 37 vCPU-minutes."]}}